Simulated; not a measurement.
{"material": "Pm-3m Ti₃AlN(100) on P6/mmm La₁₀Si₈O₃(10-10)", "family": "joints between two conductors", "design": {"substrate": "La10Si8O3", "film": "Ti3AlN", "fit": 1}, "method": "One abrupt interface between two stoichiometric slabs in vacuum, at 0 K, with the film strained to the substrate. Indices are on the axes of each space group's standard setting. Each crystal was relaxed beforehand in r²SCAN+rVV10 in VASP. The learned potential PET-MAD ranked its faces and endings, and with D3 chose the arrangement, and but for magnetic metals and some other magnets set the film's thinning and inner displacements and each slab's far face, which DFT holds as they are. r²SCAN+rVV10 in our DFT code (PAW, 480 eV, dipole correction) relaxed up to 6 Å on each side of the interface, and the same atoms of each slab alone, for up to three pairs of endings. The values are those of the pair with the highest work of separation less the cost of its two cuts, which is the potential's less what the bare slabs gain in DFT.", "check_against_measurements": {"summary": "The works were compared with published values for 30 pairs. The 6 pairs of solid elements, whose values rest on estimated surface energies, were 0.27 J/m² off (root mean square), but the 24 of a metal on a carbide, nitride or boride, mostly measured as liquid drops and then raised by 28% (the median by which the solid metals' calculated surface energies exceed their liquids' measured surface tensions), were 1.3 J/m² too high on average, and their differences hardly beat predicting none (1.15 against 1.26 J/m²). The work functions of 41 faces, nearly all of elements, were 0.31 eV off, and 0.11 eV too low on average. Works between other compounds, and the distance, are unchecked. About a fifth of the library was added after this comparison: most of its magnets, ordered alloys and semimetals, every crystal of over 24 atoms, and those with Pr, Nd or a noble gas.", "properties": {"work of separation": {"bar": "missed, with an error in a change of 1.18 J/m², against a bar of 0.45 and 1.44 for predicting no change", "least_change_taken_as_resolved": "1.45 J/m²"}, "contact potential": {"bar": "missed, with an error in a change of 0.41 eV, against a bar of 0.30 and 0.82 for predicting no change", "least_change_taken_as_resolved": "0.45 eV"}}}, "warnings": ["Nothing tests how far the two crystals would react in time, or whether this interface could be grown. Other faces, endings or oxygen contents can give very different values."], "substrate": {"formula": "La10Si8O3", "space_group": "P6/mmm", "lattice_lengths_A": [10.943, 10.943, 4.663], "face": "(10-10)", "cells_in_the_ending": 1, "outer_planes_before_relaxing": "La₂Si₂, Si at 1.2 Å, La at 2.0 Å, La₂O₂ at 2.7 Å", "on_the_relaxed_bare_face": "each element's outermost atom lies at a depth of 0.0 Å for La, 0.0 Å for Si and 2.4 Å for O", "bare_work_function_eV": 2.99}, "film": {"formula": "Ti3AlN", "space_group": "Pm-3m", "lattice_lengths_A": [4.11, 4.11, 4.11], "face": "(100)", "cells_in_the_ending": 1, "outer_planes_before_relaxing": "TiAl, Ti₂N at 2.1 Å", "on_the_relaxed_bare_face": "each element's outermost atom lies at a depth of 0.0 Å for Ti, 0.0 Å for Al and 2.0 Å for N", "note": "The lattice lengths are the unstrained crystal's, and the bare levels the strained film's.", "bare_work_function_eV": 4.09}, "fit": "6 cells of Ti₃AlN(100) on 2 of La₁₀Si₈O₃(10-10), with [01-2] along [0001], in 102.0 Å² and 174 atoms; the film is strained by +4.8% and −3.9% in the plane and +0.1% along its normal", "values": {"work_of_separation_J_per_m2": 1.98, "shortest_distance_across_A": 2.51, "contact_potential_eV": 1.09}, "standard_errors": {"work_of_separation_J_per_m2": 0.05, "contact_potential_eV": 0.15, "shortest_distance_across_A": 0.03}, "definitions": {"work_of_separation_J_per_m2": "The energy to part the interface into two relaxed slabs, with the film still strained.", "shortest_distance_across_A": "The shortest distance between an atom of the substrate and one of the film.", "contact_potential_eV": "The film's work function less the substrate's, on the bare faces that join.", "standard_errors": "Rough allowances for tied endings, a field in a slab, charge in r²SCAN's bands or a semimetal's gap on the k-mesh. They aren't statistical, and leave out the method's own error."}, "search": ["the learned potential PET-MAD, with D3's dispersion, relaxed 48 placings of 6 pairs of endings, and has a work of separation of 2.21 J/m² for this one", "La₁₀Si₈O₃ ends, before relaxing and in one cell of its face, in La₂Si₂, Si at 1.2 Å, La at 2.0 Å, La₂O₂ at 2.7 Å", "Ti₃AlN ends, before relaxing and in one cell of its face, in TiAl, Ti₂N at 2.1 Å"], "other_endings": ["in the same DFT with Ti₃AlN ending in Ti₂N, TiAl at 2.1 Å, which ranks 0.11 J/m² behind: contact potential +0.79 eV and work of separation 1.88 J/m², with a bare work function of 3.79 eV for Ti₃AlN and Ti–Si nearest across (its joined cell's furthest atom, of Ti, moved 0.66 Å)", "in the same DFT with La₁₀Si₈O₃ ending in La₂Si₂O, La₂Si₂ at 2.0 Å and Ti₃AlN ending in Ti₂N, TiAl at 2.1 Å, which ranks 0.21 J/m² behind: contact potential +0.78 eV and work of separation 1.79 J/m², with a bare work function of 3.00 eV for La₁₀Si₈O₃, a bare work function of 3.79 eV for Ti₃AlN and N–La nearest across (its joined cell's furthest atom, of Si, moved 0.78 Å)", "another pair of endings ties with the first, in this ranking or in the potential's alone, so its values could have come first"], "bonding": "shortest distance across 2.51 Å (Al–Si, the film's atom first); contacts within 1.17 times their covalent radii and 0.7 Å of both atoms' shortest: Al–Si 3.9 per nm² at 2.51–2.62 Å, Ti–Si 4.9 per nm² at 2.70–3.16 Å, Al–La 3.9 per nm² at 2.96–3.12 Å, Ti–La 7.8 per nm² at 3.07–3.72 Å", "structure": {"cell_A": [[-9.325, 0.0, 0.0], [-4.663, -10.943, 0.0], [0.0, 0.0, 43.2]], "symbols": "La La Si Si O La La Si Si Si La La La O O La Si Si Si La La La La Si Si O La La Si Si Si La La La O O La Si Si Si La La La La Si Si O La La Si Si Si La La La O O La Si Si Si La La La La Si Si O La La Si Si Si La La La O O La Si Si Si La La Ti Ti N Ti Al Ti Ti N Ti Al Ti Ti N Ti Al Ti Ti N Ti Al Ti Ti N Ti Al Ti Ti N Ti Al Ti Ti N Ti Al Ti Ti N Ti Al Ti Ti N Ti Al Ti Ti N Ti Al Ti Ti N Ti Al Ti Ti N Ti Al Ti Ti N Ti Al Ti Ti N Ti Al Ti Ti N Ti Al Ti Ti N Ti Al Ti Ti N Ti Al Ti Ti N Ti Al", "substrate_atoms": 84, "positions_from_the_learned_potential_A": [[-9.33, -10.94, 7.02], [-6.99, -5.47, 6.79], [-7.0, -8.66, 6.91], [-6.99, -2.29, 6.91], [-9.33, -5.47, 7.37], [-9.32, -7.46, 8.84], [-9.33, -3.48, 8.85], [-7.0, -1.19, 8.96], [-6.99, -9.76, 8.97], [-7.0, -5.47, 10.04], [-4.66, -0.0, 10.9], [-6.99, -2.74, 11.65], [-6.99, -8.21, 11.65], [-9.33, -2.74, 11.65], [-9.33, -8.21, 11.65], [-9.33, -5.47, 12.41], [-6.99, -0.0, 13.23], [-6.99, -4.28, 14.33], [-6.99, -6.66, 14.33], [-9.33, -8.92, 14.4], [-9.33, -2.02, 14.4], [-9.33, -5.47, 16.39], [-6.99, -10.94, 16.39], [-6.99, -3.09, 16.39], [-6.99, -7.85, 16.39], [-9.33, -10.94, 16.39], [-9.33, -2.02, 18.38], [-9.33, -8.92, 18.38], [-6.99, -6.66, 18.45], [-6.99, -4.28, 18.45], [-2.34, -0.01, 19.57], [-9.33, -5.49, 20.32], [-7.0, -8.27, 21.06], [-7.01, -2.73, 21.13], [-9.33, -8.09, 21.04], [-9.33, -2.77, 21.13], [-4.68, -0.02, 22.02], [-6.98, -5.52, 22.9], [-6.95, -9.74, 23.83], [-6.84, -1.27, 23.95], [-9.45, -3.56, 23.69], [-9.24, -7.41, 23.67], [-4.66, -10.94, 7.02], [-2.33, -5.47, 6.79], [-11.66, -8.66, 6.91], [-2.33, -2.29, 6.91], [-4.67, -5.47, 7.37], [-4.66, -7.46, 8.84], [-4.66, -3.48, 8.85], [-2.33, -1.19, 8.96], [-11.66, -9.76, 8.97], [-2.34, -5.47, 10.04], [-0.0, -0.0, 10.9], [-2.33, -2.74, 11.65], [-11.66, -8.21, 11.65], [-4.66, -2.74, 11.65], [-4.66, -8.21, 11.65], [-4.66, -5.47, 12.41], [-2.33, -0.0, 13.23], [-2.33, -4.28, 14.33], [-11.66, -6.66, 14.33], [-4.66, -8.92, 14.4], [-4.66, -2.02, 14.4], [-4.66, -5.47, 16.39], [-11.66, -10.94, 16.39], [-2.33, -3.09, 16.39], [-11.66, -7.85, 16.39], [-4.66, -10.94, 16.39], [-4.66, -2.02, 18.38], [-4.66, -8.92, 18.38], [-11.66, -6.66, 18.45], [-2.33, -4.28, 18.45], [-7.0, -0.02, 19.59], [-4.66, -5.48, 20.27], [-11.65, -8.26, 21.11], [-2.33, -2.69, 21.07], [-4.66, -8.1, 20.97], [-4.67, -2.82, 20.99], [-9.32, -0.05, 22.04], [-2.37, -5.45, 22.88], [-11.77, -9.71, 23.92], [-2.41, -1.21, 23.83], [-4.67, -3.5, 23.54], [-4.64, -7.46, 23.52], [-5.87, -8.23, 36.07], [-12.47, -9.14, 36.08], [-5.09, -10.06, 36.41], [-5.09, -10.05, 34.21], [-3.92, -7.32, 34.22], [-5.87, -8.23, 32.16], [-12.47, -9.14, 32.16], [-5.09, -10.05, 32.16], [-5.12, -10.09, 30.11], [-3.93, -7.33, 30.17], [-5.94, -8.24, 28.08], [-12.49, -9.18, 28.22], [-5.11, -10.05, 28.02], [-5.07, -10.04, 25.92], [-4.02, -7.33, 26.43], [-9.75, -10.06, 36.07], [-2.37, -0.02, 36.08], [-4.31, -0.94, 36.41], [-4.31, -0.93, 34.21], [-7.81, -9.14, 34.22], [-9.75, -10.05, 32.16], [-2.37, -0.03, 32.16], [-4.31, -0.93, 32.16], [-4.27, -0.91, 30.11], [-7.81, -9.15, 30.12], [-9.73, -10.06, 28.02], [-2.37, -0.02, 28.04], [-4.3, -0.94, 28.01], [-4.35, -0.9, 25.9], [-7.81, -9.08, 26.1], [-8.98, -0.94, 36.07], [-6.26, -1.85, 36.08], [-8.2, -2.76, 36.41], [-8.2, -2.76, 34.21], [-7.03, -0.02, 34.22], [-8.97, -0.93, 32.16], [-6.25, -1.85, 32.16], [-8.19, -2.76, 32.16], [-8.23, -2.74, 30.13], [-7.03, -0.03, 30.17], [-9.0, -0.93, 28.01], [-6.23, -1.81, 28.21], [-8.19, -2.74, 28.08], [-7.8, -2.61, 26.09], [-7.04, -0.0, 26.21], [-3.54, -2.76, 36.07], [-10.14, -3.67, 36.08], [-2.76, -4.58, 36.41], [-2.76, -4.58, 34.21], [-1.59, -1.85, 34.22], [-3.54, -2.76, 32.16], [-10.14, -3.67, 32.16], [-2.75, -4.58, 32.16], [-2.72, -4.53, 30.12], [-1.59, -1.85, 30.11], [-3.45, -2.74, 28.05], [-10.13, -3.68, 28.03], [-2.74, -4.6, 28.05], [-2.76, -4.96, 25.97], [-1.6, -1.89, 26.1], [-7.42, -4.59, 36.07], [-4.7, -5.5, 36.08], [-6.64, -6.41, 36.41], [-6.64, -6.41, 34.21], [-5.48, -3.67, 34.22], [-7.42, -4.58, 32.16], [-4.7, -5.5, 32.16], [-6.64, -6.4, 32.16], [-6.67, -6.44, 30.13], [-5.47, -3.65, 30.17], [-7.41, -4.56, 28.15], [-4.7, -5.49, 28.27], [-6.65, -6.39, 28.05], [-6.6, -6.06, 25.98], [-5.37, -3.67, 26.42], [-11.31, -6.41, 36.07], [-8.59, -7.32, 36.08], [-10.53, -8.23, 36.41], [-10.53, -8.23, 34.21], [-9.36, -5.5, 34.22], [-11.31, -6.4, 32.16], [-8.58, -7.32, 32.16], [-10.53, -8.23, 32.16], [-10.5, -8.25, 30.14], [-9.36, -5.49, 30.13], [-11.31, -6.42, 28.16], [-8.59, -7.31, 28.06], [-10.53, -8.25, 28.09], [-10.9, -8.34, 26.09], [-9.35, -5.51, 26.18]], "relaxed_positions_A": [[-9.33, -10.94, 7.02], [-6.99, -5.47, 6.79], [-7.0, -8.66, 6.91], [-6.99, -2.29, 6.91], [-9.33, -5.47, 7.37], [-9.32, -7.46, 8.84], [-9.33, -3.48, 8.85], [-7.0, -1.19, 8.96], [-6.99, -9.76, 8.97], [-7.0, -5.47, 10.04], [-4.66, -0.0, 10.9], [-6.99, -2.74, 11.65], [-6.99, -8.21, 11.65], [-9.33, -2.74, 11.65], [-9.33, -8.21, 11.65], [-9.33, -5.47, 12.41], [-6.99, 0.0, 13.23], [-6.99, -4.28, 14.33], [-6.99, -6.66, 14.33], [-9.33, -8.92, 14.4], [-9.33, -2.02, 14.4], [-9.33, -5.47, 16.39], [-6.99, -10.94, 16.39], [-6.99, -3.09, 16.39], [-6.99, -7.85, 16.39], [-9.33, -10.94, 16.39], [-9.33, -2.02, 18.38], [-9.33, -8.92, 18.38], [-6.99, -6.66, 18.45], [-6.99, -4.28, 18.45], [-2.33, -0.0, 19.54], [-9.33, -5.48, 20.35], [-6.99, -8.27, 21.05], [-7.02, -2.77, 21.18], [-9.32, -8.05, 21.05], [-9.33, -2.82, 21.08], [-4.69, -0.01, 22.06], [-6.98, -5.49, 22.9], [-6.92, -9.75, 23.82], [-6.85, -1.25, 23.95], [-9.48, -3.56, 23.73], [-9.19, -7.4, 23.71], [-4.66, -10.94, 7.02], [-2.33, -5.47, 6.79], [-11.66, -8.66, 6.91], [-2.33, -2.29, 6.91], [-4.67, -5.47, 7.37], [-4.66, -7.46, 8.84], [-4.66, -3.48, 8.85], [-2.33, -1.19, 8.96], [-11.66, -9.76, 8.97], [-2.34, -5.47, 10.04], [-0.0, -0.0, 10.9], [-2.33, -2.74, 11.65], [-11.66, -8.21, 11.65], [-4.66, -2.74, 11.65], [-4.66, -8.21, 11.65], [-4.66, -5.47, 12.41], [-2.33, 0.0, 13.23], [-2.33, -4.28, 14.33], [-11.66, -6.66, 14.33], [-4.66, -8.92, 14.4], [-4.66, -2.02, 14.4], [-4.66, -5.47, 16.39], [-11.66, -10.94, 16.39], [-2.33, -3.09, 16.39], [-11.66, -7.85, 16.39], [-4.66, -10.94, 16.39], [-4.66, -2.02, 18.38], [-4.66, -8.92, 18.38], [-11.66, -6.66, 18.45], [-2.33, -4.28, 18.45], [-7.0, -0.01, 19.61], [-4.66, -5.48, 20.28], [-11.64, -8.22, 21.16], [-2.34, -2.69, 21.06], [-4.65, -8.1, 20.97], [-4.68, -2.79, 20.98], [-9.3, -0.05, 22.07], [-2.36, -5.47, 22.88], [-11.79, -9.72, 23.93], [-2.42, -1.2, 23.83], [-4.63, -3.5, 23.56], [-4.69, -7.45, 23.55], [-5.86, -8.23, 36.09], [-12.47, -9.14, 36.11], [-5.08, -10.05, 36.43], [-5.09, -10.05, 34.23], [-3.92, -7.32, 34.24], [-5.86, -8.23, 32.18], [-12.46, -9.14, 32.18], [-5.08, -10.05, 32.18], [-5.14, -10.1, 30.13], [-3.92, -7.33, 30.19], [-5.93, -8.24, 28.09], [-12.48, -9.17, 28.26], [-5.09, -10.04, 28.06], [-5.04, -10.03, 25.98], [-3.98, -7.33, 26.43], [-9.75, -10.05, 36.09], [-2.37, -0.02, 36.11], [-4.31, -0.93, 36.43], [-4.31, -0.93, 34.23], [-7.8, -9.14, 34.24], [-9.75, -10.05, 32.18], [-2.36, -0.02, 32.18], [-4.3, -0.93, 32.18], [-4.25, -0.89, 30.13], [-7.8, -9.14, 30.13], [-9.72, -10.06, 28.06], [-2.36, -0.02, 28.06], [-4.3, -0.95, 28.05], [-4.37, -0.96, 25.98], [-7.8, -9.12, 26.1], [-8.97, -0.93, 36.09], [-6.25, -1.85, 36.11], [-8.19, -2.76, 36.43], [-8.19, -2.76, 34.23], [-7.03, -0.02, 34.24], [-8.97, -0.93, 32.18], [-6.25, -1.85, 32.18], [-8.19, -2.75, 32.18], [-8.24, -2.74, 30.15], [-7.03, -0.02, 30.19], [-8.99, -0.92, 28.06], [-6.23, -1.81, 28.26], [-8.18, -2.74, 28.09], [-7.81, -2.58, 26.1], [-7.03, -0.01, 26.24], [-3.53, -2.76, 36.09], [-10.14, -3.67, 36.11], [-2.75, -4.58, 36.43], [-2.75, -4.58, 34.23], [-1.59, -1.84, 34.24], [-3.53, -2.75, 32.18], [-10.13, -3.67, 32.18], [-2.75, -4.58, 32.18], [-2.71, -4.51, 30.14], [-1.58, -1.84, 30.13], [-3.46, -2.75, 28.08], [-10.13, -3.67, 28.05], [-2.76, -4.6, 28.04], [-2.78, -4.93, 25.99], [-1.59, -1.87, 26.1], [-7.42, -4.58, 36.09], [-4.7, -5.49, 36.11], [-6.64, -6.41, 36.43], [-6.64, -6.4, 34.23], [-5.47, -3.67, 34.24], [-7.42, -4.58, 32.18], [-4.69, -5.49, 32.18], [-6.64, -6.4, 32.18], [-6.68, -6.47, 30.14], [-5.47, -3.66, 30.19], [-7.42, -4.57, 28.17], [-4.69, -5.49, 28.31], [-6.63, -6.39, 28.04], [-6.59, -6.07, 25.99], [-5.41, -3.66, 26.42], [-11.3, -6.41, 36.09], [-8.58, -7.32, 36.11], [-10.52, -8.23, 36.43], [-10.53, -8.23, 34.23], [-9.36, -5.49, 34.24], [-11.3, -6.4, 32.18], [-8.58, -7.32, 32.18], [-10.52, -8.23, 32.18], [-10.48, -8.24, 30.15], [-9.36, -5.49, 30.14], [-11.29, -6.42, 28.18], [-8.58, -7.32, 28.06], [-10.53, -8.25, 28.1], [-10.89, -8.39, 26.1], [-9.35, -5.5, 26.17]], "largest_force_eV_per_A": 0.018}, "run_times": ["structure search with the learned potential PET-MAD and D3 (174 atoms): 438 s on 16 vCPUs (AMD EPYC).", "r²SCAN+rVV10 relaxation of a slab in our DFT code, 8 runs (84 to 174 atoms): 54 to 3,136 s each on 16 vCPUs (AMD EPYC, Intel Xeon).", "r²SCAN+rVV10 single point of a slab in our DFT code, 3 runs (174 atoms): 277 to 498 s each on 60 vCPUs (Intel Xeon).", "r²SCAN+rVV10 single point of a slab in our DFT code, 4 runs (84 to 90 atoms): 59 to 443 s each on 16 vCPUs (AMD EPYC, Intel Xeon)."]}